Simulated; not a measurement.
{"film": "amorphous HfO₂", "gas": "HF", "bond": "Hf–O", "reaction": "Hf–O + HF → Hf–F + H–O", "method": "Plane-wave PAW DFT in VASP 6.6.1, at Γ, in fixed periodic cells with one molecule and no spin. The learned potential PET-MAD, with D3(BJ), proposed paths from each bond's roomiest sides, chose the bonds that DFT repeats, and chose the optimiser's steps. r²SCAN+rVV10 converged every minimum and saddle on its own forces at 400 eV, and relaxed down both sides of each saddle. Vibrations, and the energies that an outcome or a doubt quotes, are also at those settings. The other energies are single points at those structures, at 600 eV and with harder PAW datasets for most non-metals, in r²SCAN+rVV10, r²SCAN, rev-vdW-DF2 and PBE0-D3(BJ), of which the last three may prefer other structures. The top and the products were also tried as a triplet and with opposed spins, in r²SCAN+rVV10.", "cells": "The film is modelled by 6 periodic cells, with no surface, which were chosen from 12 for a low energy and a wide gap. First the learned potential PET-MAD-S 1.6 quenched them from the melt at a median of about 70 K/ps, with springs to keep hot anions from pairing. r²SCAN, in an earlier build of our DFT code, then aged each by keeping whichever of over 100 local disturbances lowered it, and r²SCAN+rVV10 relaxed it to zero stress. This record uses 3 of them, with their atoms relaxed again in VASP.", "atoms_in_a_cell": {"Hf": 36, "O": 72}, "check_against_measurements": "These reactions missed our check against the literature, which is thin, and covers only H₂O and H₂ at Si–O, Ge–O, Si–Si and Si–N. With zero-point energies, r²SCAN+rVV10's lowest energies of reaction were 0.5 to 1.6 eV under four measured enthalpies, in silica, a sodium silicate and amorphous silicon, with one sign right. That mean error of 1.1 eV, or 530% of their size, misses both our first mark of 35% and the looser 0.3 eV that replaced it. Looking afterwards, we found each measured value between our lowest and typical ones, so these quickly made cells' most strained bonds are probably weaker than those that such measurements see. Only two of three measured orders were right, as H₂ came out harder to free from silicon than from its nitride. Two barriers met their mark of 25% on average, which says little: H₂'s release from silicon was 36% too high, and SiO₂'s typical barrier for H₂O matched a value that a model only extrapolates from the growth of cracks.", "known_errors": "In 14 such reactions of small molecules, all four functionals put the top too low against CCSD(T), by 0.16 to 0.23 eV on average (12 to 18%). So their agreement doesn't bound the error, and a rate may be 10³ to 10⁴ times too high at 25 °C, though tunnelling would raise the true one. Their energies of reaction were 0.03 to 0.05 eV off (4 to 8%). At 26 bonds in films, none of them a sulphide or selenide, our second DFT code agreed in r²SCAN+rVV10 to about 0.01 eV (1 to 2%). So did a 2×2×2 mesh, but for In₂O₃ and silicon's Si–Si, where it was 0.05 to 0.08 eV higher (3 to 13%). The search can miss the molecule's lowest pose near a bond, which leaves a barrier too low. The rest is by the learned potential. In a cell twice as wide, tops moved by 0.05 eV on average (3%) and products by 0.08 eV (13%), mostly down. The choice of random bonds leaves a typical value unsure by about 0.2 eV (11% of a top, and 27% of an energy of reaction), and a lowest value depends on these cells' few most strained bonds. The search is less sure in a film with a metal. In three of six such cases, twice the effort found a top or products 0.3 to 0.4 eV lower (about half the lowest values' mean size). It moved medians by up to 0.4 eV (45% of their mean size) for H₂O, and by up to 1.9 eV (160%) for HBr in Al₂O₃, so a large molecule's typical values in a dense film mean little.", "definitions": "The molecule H–Y splits across one of the film's bonds M–X, to give M–Y and X–H. Here M is Hf, X is O, and Y is the molecule's F. At a metal, Y usually ends among several cations, of which M is only one and needn't be the nearest, so a film's different bonds can give much the same products. Energies over the free gas include the strain of making room in a cell of fixed volume, which a surface would spare, and which can outweigh the bonds' own energies in a dense film or for a large molecule. The molecule reacts alone, inside the film. A second molecule, a surface, a charge or a radical can lower the barrier greatly. Other reactions, as where H goes to an atom that isn't bonded to M, weren't searched, and may be easier or end lower. These products too may lie lower once they have moved further apart. The top is the path's highest saddle, and the barrier counts from the lowest minimum found before it, which is usually the intact molecule near the bond or bound to M. Its way through the film to that minimum isn't included, and may be the slower step. The potential also proposed other forms of the molecule and of the products near the path's two ends, and the ways between those and the path weren't followed. The energy of reaction is that of the products' lowest form found. Where the film relaxed lower once the gas was taken away, energies count from that. Rates are for one bond, by harmonic transition-state theory, with no tunnelling or back reaction. Only the molecule, M, X and X's own H vibrate, none more softly than 60 cm⁻¹. A prefactor goes with the barrier as given, and so holds the zero-point term. The rate at 1 bar is the rate once there times the chance that a molecule is there, in equilibrium with an ideal gas, and free energies have each gas at 1 bar. The film needn't last at these temperatures.", "search": "The cells have 716 such bonds. The potential searched 24 at random, and 24 more whose tops or products were their cell's lowest in a quicker look at the rest. At the random ones it found the molecule splitting at another bond first at 11, the molecule falling apart once it was put there at 8 and products that didn't last at 5. Those counts aren't DFT's.", "summary_eV": {"the lowest top over the free gas": {"note": "Of the 5 bonds studied, the molecule splits at another bond first at 3 and falls apart with no barrier once it's put there at 2. The lowest start with no barrier lies about 0.7 eV under the free gas, in r²SCAN+rVV10. By the potential, the molecule splits at another bond first at 11 of 24 random bonds, so it may have easier ways to react."}, "the barrier at the bond with the lowest top": {"note": "Of the 5 bonds studied, the molecule splits at another bond first at 3 and falls apart with no barrier once it's put there at 2. By the potential, the molecule splits at another bond first at 11 of 24 random bonds, so it may have easier ways to react."}, "the lowest energy of reaction": {"r²SCAN+rVV10": -1.73, "r²SCAN": -1.51, "rev-vdW-DF2": -1.38, "PBE0-D3(BJ)": -1.54, "note": "M and X stay bonded."}, "a typical top over the free gas": {"note": "Of the 3 typical bonds studied, the molecule splits at another bond first at 3."}, "a typical barrier": {"note": "None is given at a metal, where it would mostly measure dragging a bound molecule from another cation to a crowded bond."}, "a typical energy of reaction": {"r²SCAN+rVV10": -0.24, "r²SCAN": -0.02, "rev-vdW-DF2": 0.14, "PBE0-D3(BJ)": -0.11, "note": "It's over 3 bonds. The potential found a path of this reaction's own at only 8 of 24 random bonds. M and X stay bonded at 2 of them."}}, "methods_agree_on": {"the sign of the lowest energy of reaction": true, "the sign of a typical energy of reaction": false, "the order of their energies of reaction": true}, "bonds": [{"cell": 1, "atoms_M_and_X": [36, 75], "chosen_for": "being typical", "outcome": "By the potential, the molecule splits at another bond first, so only these products are given, as DFT relaxed them from the potential's. M and X stay bonded in the products.", "over_the_free_gas_and_the_bare_film_eV": {"products": {"r²SCAN+rVV10": -0.06, "r²SCAN": 0.17, "rev-vdW-DF2": 0.24, "PBE0-D3(BJ)": 0.16}}, "r²SCAN+rVV10": {"zero-point_energies_to_add_eV": {"products": 0.13}, "bare_film": {"M's_neighbours_Å": "O 2.11, O 2.12, O 2.17, O 2.17, O 2.17, O 2.19, O 2.21", "X's_neighbours_Å": "Hf 2.13, Hf 2.17, Hf 2.18, Hf 2.27", "angles_at_X_from_M_degrees": [101, 106, 130], "distances_Å": {"M–X": 2.17}, "Bader_charges": {"M": 2.66, "X": -1.31}, "gap_at_Γ_eV": {"r²SCAN+rVV10": 4.43, "PBE0-D3(BJ)": 6.33}}, "products": {"distances_Å": {"M–X": 2.13, "M–Y": 2.07, "Y–H": 2.38, "X–H": 0.98}, "Bader_charges": {"M": 2.7, "X": -1.32, "Y": -0.76, "H": 0.64}, "Y's_neighbours_Å": "Hf 2.07, Hf 2.36", "other_bonds_changed": {"made": {"Hf–F(Y)": 1, "Hf–O": 1}, "parted": {"Hf–O(X)": 1}}, "gap_at_Γ_eV": {"r²SCAN+rVV10": 4.22, "PBE0-D3(BJ)": 6.16}}, "atoms_about_M_in_the_products_Å": "Hf(M) 0.00 0.00 0.00; F(Y) -0.55 1.86 -0.72; O(X) 1.90 0.88 -0.37; O -1.09 -1.47 1.18; O -1.76 -0.36 -1.23; O 0.51 -0.04 -2.13; O -0.37 1.40 1.67; O 0.56 -2.05 -0.71; H(H) 1.60 1.03 -1.28; O 1.70 -0.44 1.54; Hf 3.50 -0.66 0.25; O 3.05 -1.34 -1.73; O 1.16 3.58 -0.56; O -2.34 2.95 0.62; O 2.60 2.27 1.66; Hf 2.18 -0.03 -3.26; Hf -0.58 3.90 0.47; Hf 3.01 2.77 -0.45; O 2.84 1.77 -2.45; O -2.96 2.26 -2.20; O 4.37 1.21 0.17; O -1.08 4.38 -1.64", "rates": {"25 °C": {"free_energy_of_reaction_eV": 0.5}, "400 °C": {"free_energy_of_reaction_eV": 1.09}, "900 °C": {"free_energy_of_reaction_eV": 1.86}}}}, {"cell": 3, "atoms_M_and_X": [1, 62], "chosen_for": "being typical", "no_result": "r²SCAN+rVV10 gave no result here. The path has a hump, at which no saddle was found."}, {"cell": 3, "atoms_M_and_X": [3, 55], "chosen_for": "a low top", "outcome": "Once put beside the bond, the molecule falls apart with no barrier. It was let go from a structure that the potential had relaxed with the molecule held together, which is no minimum, and which r²SCAN+rVV10 at 400 eV puts about 0.6 eV under the free gas. M and X stay bonded in the products.", "over_the_free_gas_and_the_bare_film_eV": {"products": {"r²SCAN+rVV10": -1.15, "r²SCAN": -0.94, "rev-vdW-DF2": -0.83, "PBE0-D3(BJ)": -1.0}}, "r²SCAN+rVV10": {"zero-point_energies_to_add_eV": {"products": 0.12}, "bare_film": {"M's_neighbours_Å": "O 2.04, O 2.06, O 2.06, O 2.07, O 2.08, O 2.40", "X's_neighbours_Å": "Hf 2.04, Hf 2.08, Hf 2.16", "angles_at_X_from_M_degrees": [106, 147], "distances_Å": {"M–X": 2.08}, "Bader_charges": {"M": 2.65, "X": -1.31}, "gap_at_Γ_eV": {"r²SCAN+rVV10": 4.54, "PBE0-D3(BJ)": 6.44}}, "products": {"distances_Å": {"M–X": 2.24, "M–Y": 2.04, "Y–H": 3.75, "X–H": 0.99}, "Bader_charges": {"M": 2.69, "X": -1.33, "Y": -0.75, "H": 0.64}, "Y's_neighbours_Å": "Hf 2.04, Hf 2.34", "other_bonds_changed": {"made": {"Hf–F(Y)": 1}}, "gap_at_Γ_eV": {"r²SCAN+rVV10": 4.59, "PBE0-D3(BJ)": 6.5}}, "atoms_about_M_in_the_products_Å": "Hf(M) 0.00 0.00 0.00; F(Y) 1.69 -0.45 1.05; O -1.02 -1.06 1.45; O 1.40 1.46 -0.48; O -1.12 1.67 -0.56; O 0.17 -0.14 -2.10; O(X) 0.00 -2.18 -0.50; O 0.03 1.57 1.75; H(H) -0.83 -2.29 -1.02; O 3.07 -0.72 -0.94; Hf 3.32 0.91 0.07; Hf -0.47 -3.09 1.57; O -2.31 -1.94 -2.20; Hf -0.81 -1.29 -3.49; O 1.25 0.00 3.84; O 3.14 1.57 2.07; Hf 1.48 -3.54 -1.40; O 0.19 -3.09 -2.96; O 0.93 -4.21 0.57; O -2.04 -3.91 0.42", "rates": {"25 °C": {"free_energy_of_reaction_eV": -0.6}, "400 °C": {"free_energy_of_reaction_eV": 0.0}, "900 °C": {"free_energy_of_reaction_eV": 0.78}}}}, {"cell": 3, "atoms_M_and_X": [6, 75], "chosen_for": "being typical", "outcome": "By the potential, the molecule splits at another bond first, so only these products are given, as DFT relaxed them from the potential's.", "over_the_free_gas_and_the_bare_film_eV": {"products": {"r²SCAN+rVV10": -0.39, "r²SCAN": -0.2, "rev-vdW-DF2": 0.1, "PBE0-D3(BJ)": -0.4}}, "r²SCAN+rVV10": {"zero-point_energies_to_add_eV": {"products": 0.09}, "bare_film": {"M's_neighbours_Å": "O 2.01, O 2.09, O 2.10, O 2.17, O 2.19, O 2.25, O 2.26", "X's_neighbours_Å": "Hf 2.16, Hf 2.21, Hf 2.25, Hf 2.26", "angles_at_X_from_M_degrees": [94, 102, 125], "distances_Å": {"M–X": 2.25}, "Bader_charges": {"M": 2.64, "X": -1.36}, "gap_at_Γ_eV": {"r²SCAN+rVV10": 4.54, "PBE0-D3(BJ)": 6.44}}, "products": {"distances_Å": {"M–X": 2.96, "M–Y": 2.26, "Y–H": 3.58, "X–H": 1.03}, "Bader_charges": {"M": 2.64, "X": -1.37, "Y": -0.78, "H": 0.63}, "Y's_neighbours_Å": "Hf 2.03, Hf 2.26, Hf 2.57", "other_bonds_changed": {"made": {"Hf–O": 1, "Hf–F(Y)": 2}, "parted": {"Hf–O": 1}}, "gap_at_Γ_eV": {"r²SCAN+rVV10": 4.53, "PBE0-D3(BJ)": 6.45}}, "atoms_about_M_in_the_products_Å": "Hf(M) 0.00 0.00 0.00; O -0.17 0.43 -1.97; O 1.37 1.50 -0.28; O 1.36 -1.31 -0.80; O -1.99 0.50 0.18; O -0.25 -1.63 1.35; F(Y) 1.41 -0.09 1.76; O -1.15 -1.88 -0.91; O(X) -0.95 1.02 2.61; Hf -0.42 -1.08 3.26; Hf -3.04 0.61 1.94; H(H) -1.35 1.40 3.48; Hf 3.15 0.46 2.66; O -2.44 -0.95 3.25; O 1.65 1.71 3.47; O 3.65 1.75 1.15; Hf 0.13 3.05 3.15; O 1.37 -2.16 3.81; O -1.56 3.81 2.10; O 0.07 -0.18 5.10; O -1.60 2.66 4.33; O -3.82 2.00 3.15", "rates": {"25 °C": {"free_energy_of_reaction_eV": 0.12}, "400 °C": {"free_energy_of_reaction_eV": 0.71}, "900 °C": {"free_energy_of_reaction_eV": 1.48}}}}, {"cell": 3, "atoms_M_and_X": [16, 84], "chosen_for": "being typical", "outcome": "By the potential, the molecule splits at another bond first, so only these products are given, as DFT relaxed them from the potential's. M and X stay bonded in the products.", "over_the_free_gas_and_the_bare_film_eV": {"products": {"r²SCAN+rVV10": -0.26, "r²SCAN": -0.03, "rev-vdW-DF2": 0.07, "PBE0-D3(BJ)": -0.08}}, "r²SCAN+rVV10": {"zero-point_energies_to_add_eV": {"products": 0.12}, "bare_film": {"M's_neighbours_Å": "O 1.99, O 2.01, O 2.03, O 2.05, O 2.06", "X's_neighbours_Å": "Hf 2.01, Hf 2.07, Hf 2.10", "angles_at_X_from_M_degrees": [104, 137], "distances_Å": {"M–X": 2.01}, "Bader_charges": {"M": 2.6, "X": -1.3}, "gap_at_Γ_eV": {"r²SCAN+rVV10": 4.54, "PBE0-D3(BJ)": 6.44}}, "products": {"distances_Å": {"M–X": 2.18, "M–Y": 2.04, "Y–H": 3.5, "X–H": 0.97}, "Bader_charges": {"M": 2.66, "X": -1.32, "Y": -0.76, "H": 0.61}, "Y's_neighbours_Å": "Hf 2.04, Hf 2.20", "other_bonds_changed": {"made": {"Hf–F(Y)": 1}}, "gap_at_Γ_eV": {"r²SCAN+rVV10": 4.38, "PBE0-D3(BJ)": 6.29}}, "atoms_about_M_in_the_products_Å": "Hf(M) 0.00 0.00 0.00; O -1.48 1.34 0.11; F(Y) 1.05 0.36 1.71; O -0.28 -1.20 -1.65; O -0.40 -1.48 1.38; O 1.00 1.75 -0.52; O(X) 2.07 -0.51 -0.45; H(H) 2.26 -0.82 -1.36; Hf 2.97 1.51 -0.81; O 0.81 2.72 1.98; O -1.27 0.22 3.24; Hf 0.47 -0.99 3.36; O 1.96 -2.94 -0.19; O 2.27 -1.59 2.50; Hf 0.92 -3.13 -1.96; Hf 3.34 -1.84 0.86; O 1.41 0.20 -3.71; O 0.86 0.92 4.16; O 4.39 0.01 0.19; O 3.73 0.38 -2.30; O 1.75 -2.26 -3.60; O 3.97 -2.21 -2.48; Hf 3.36 -0.87 -4.04", "rates": {"25 °C": {"free_energy_of_reaction_eV": 0.3}, "400 °C": {"free_energy_of_reaction_eV": 0.9}, "900 °C": {"free_energy_of_reaction_eV": 1.67}}}}, {"cell": 3, "atoms_M_and_X": [31, 42], "chosen_for": "a low top and low products", "outcome": "Once put beside the bond, the molecule falls apart with no barrier. It was let go from a structure that the potential had relaxed with the molecule held together, which is no minimum, and which r²SCAN+rVV10 at 400 eV puts about 0.7 eV under the free gas. M and X stay bonded in the products.", "over_the_free_gas_and_the_bare_film_eV": {"products": {"r²SCAN+rVV10": -1.73, "r²SCAN": -1.51, "rev-vdW-DF2": -1.38, "PBE0-D3(BJ)": -1.54}}, "r²SCAN+rVV10": {"zero-point_energies_to_add_eV": {"products": 0.11}, "bare_film": {"M's_neighbours_Å": "O 1.92, O 2.05, O 2.10, O 2.12, O 2.12, O 2.39, O 2.75", "X's_neighbours_Å": "Hf 1.92, Hf 2.01", "angles_at_X_from_M_degrees": [113], "distances_Å": {"M–X": 1.92}, "Bader_charges": {"M": 2.59, "X": -1.23}, "gap_at_Γ_eV": {"r²SCAN+rVV10": 4.54, "PBE0-D3(BJ)": 6.44}}, "products": {"distances_Å": {"M–X": 2.06, "M–Y": 2.24, "Y–H": 2.02, "X–H": 0.97}, "Bader_charges": {"M": 2.66, "X": -1.29, "Y": -0.77, "H": 0.64}, "Y's_neighbours_Å": "Hf 2.13, Hf 2.24", "other_bonds_changed": {"made": {"Hf–F(Y)": 1}}, "gap_at_Γ_eV": {"r²SCAN+rVV10": 4.58, "PBE0-D3(BJ)": 6.5}}, "atoms_about_M_in_the_products_Å": "Hf(M) 0.00 0.00 0.00; O -0.16 0.60 1.93; O 0.16 1.55 -1.31; O(X) -0.04 -1.83 -0.94; O -1.90 0.28 -0.77; O 1.74 -0.77 0.89; F(Y) -1.49 -1.38 0.95; H(H) -0.49 -2.50 -0.40; O 1.95 -0.49 -1.97; O 2.51 1.63 -0.02; Hf -3.26 -1.22 -0.21; Hf 0.81 -2.16 -2.82; O -0.69 -0.75 -3.52; O -3.31 0.40 1.52; O -2.75 -3.24 -0.42; O -2.14 -1.16 3.65; O -0.22 -4.00 -2.37; Hf -1.97 -4.74 -1.56", "rates": {"25 °C": {"free_energy_of_reaction_eV": -1.21}, "400 °C": {"free_energy_of_reaction_eV": -0.64}, "900 °C": {"free_energy_of_reaction_eV": 0.1}}}}], "run_times": ["r²SCAN+rVV10 relaxation of the film alone, in VASP, 3 runs (108 atoms): 237 to 592 s each on 16 vCPUs (AMD EPYC, Intel Xeon).", "a search for the reaction's paths with the learned potential PET-MAD and D3(BJ), 3 runs (110 atoms): 2,864 to 3,024 s each on 32 vCPUs (AMD EPYC).", "r²SCAN+rVV10 search for the saddle and its two sides, in VASP, with the learned potential PET-MAD choosing the steps, 3 runs (110 atoms): 625 to 5,933 s each on 16 vCPUs (AMD EPYC).", "r²SCAN+rVV10 relaxation of the products, in VASP, with the learned potential PET-MAD choosing the steps, 6 runs (110 atoms): 276 to 451 s each on 16 vCPUs (AMD EPYC, Intel Xeon).", "single points in r²SCAN+rVV10, then rev-vdW-DF2, then r²SCAN, then PBE0-D3(BJ), in VASP, 8 runs (2 to 110 atoms): 238 to 4,276 s each on 16 vCPUs (AMD EPYC, Intel Xeon).", "r²SCAN+rVV10 vibrations of the reacting atoms, by finite differences, in VASP, 10 runs (108 to 110 atoms): 884 to 2,898 s each on 16 vCPUs (AMD EPYC, Intel Xeon).", "r²SCAN+rVV10 single points with no spin, opposed spins and as a triplet, in VASP, 5 runs (110 atoms): 1,448 to 2,364 s each on 16 vCPUs (AMD EPYC).", "r²SCAN+rVV10 relaxation of the film once the gas is taken out, in VASP, with the learned potential PET-MAD choosing the steps, 5 runs (108 atoms): 250 to 686 s each on 16 vCPUs (AMD EPYC, Intel Xeon).", "r²SCAN+rVV10 relaxation and vibrations of the free gas, in VASP (2 atoms): 341 s on 16 vCPUs (Intel Xeon)."]}